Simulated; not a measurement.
{"formula": "PbSc2S4", "space_group": "Pnma", "property": "dielectric response", "method": {"name": "r²SCAN perturbation theory, at 0 K", "program": "dft", "known_error": "In our tests of r²SCAN on salts of Pb or Bi, without spin–orbit coupling, the static permittivity was typically 17% from the measured one and up to 68% (12 crystals), and no electronic permittivity under 10 was compared with a measurement."}, "notes": ["The indices and the reflectance, at normal incidence, hold well below the gap and above the vibrations, and the polarisability is by Clausius and Mossotti's relation. A single permittivity is a mean over directions, and the single index and the reflectance follow from the mean electronic permittivity. The principal indices are listed lowest first, and the birefringence is their spread.", "Tensors have x along a and y in the plane of a and b, and a Born tensor is that of the atom at its site's listed position, with a row for each direction of the field. An element's sites are numbered in the structure's order.", "The listed frequencies are harmonic, at Γ and transverse, with each degenerate set given once. Stability away from Γ wasn't calculated.", "The remaining notes are on the crystal's structure and ground state.", "Without spin–orbit coupling, the gap in r²SCAN of a compound of Pb, Bi or Po can be far wider than the real one, as it is in PbTe and Bi₂Te₃.", "With spin–orbit coupling a gap in r²SCAN is usually too narrow, so it needn't be nearer the real one than the gap without."], "structure": {"cell": {"a": 11.753, "b": 3.768, "c": 13.714}, "sites": [["Pb", "4c", 0.2431, 0.25, 0.1705], ["Sc", "4c", 0.0572, 0.25, 0.3885], ["Sc", "4c", 0.083, 0.25, 0.9038], ["S", "4c", 0.0874, 0.25, 0.5725], ["S", "4c", 0.2975, 0.25, 0.8422], ["S", "4c", 0.3789, 0.25, 0.5294], ["S", "4c", 0.4664, 0.25, 0.2841]], "relaxed_in": "r²SCAN", "starting_structure": "a measured one from the Crystallography Open Database"}, "values": {"static_permittivity": 51.9, "electronic_permittivity": 8.53, "ionic_permittivity": 43.4, "refractive_index": 2.92, "principal_refractive_indices": [2.903, 2.923, 2.938], "birefringence": 0.034, "reflectance_below_the_gap": 0.24, "electronic_polarisability_Å3_per_formula_unit": 25.9, "static_permittivity_tensor": [[69.5, 0, 0], [0, 54.4, 0], [0, 0, 32.0]], "electronic_permittivity_tensor": [[8.43, 0, 0], [0, 8.54, 0], [0, 0, 8.63]], "born_charges_e": [{"site": "Pb", "mean": 4.19, "tensor": [[4.69, 0, 0.17], [0, 3.83, 0], [0.21, 0, 4.06]]}, {"site": "Sc1", "mean": 4.14, "tensor": [[3.58, 0, 0.05], [0, 4.38, 0], [-0.42, 0, 4.46]]}, {"site": "Sc2", "mean": 3.94, "tensor": [[3.39, 0, -0.51], [0, 4.46, 0], [-0.46, 0, 3.97]]}, {"site": "S1", "mean": -3.09, "tensor": [[-2.95, 0, -0.58], [0, -3.34, 0], [-0.29, 0, -2.98]]}, {"site": "S2", "mean": -3.06, "tensor": [[-3.28, 0, -0.36], [0, -3.39, 0], [-0.37, 0, -2.52]]}, {"site": "S3", "mean": -3.07, "tensor": [[-2.57, 0, 0.49], [0, -3.35, 0], [0.35, 0, -3.29]]}, {"site": "S4", "mean": -3.05, "tensor": [[-2.86, 0, 0.28], [0, -2.59, 0], [0.21, 0, -3.7]]}], "infrared_active_frequencies_cm-1": [35, 44, 45, 48, 81, 83, 92, 94, 130, 146, 157, 161, 162, 168, 194, 202, 207, 214, 219, 241, 247, 259, 259, 263, 276, 277, 308, 314, 332, 333, 359, 367], "permittivity_that_each_adds": [10.5, 0.12, 12.1, 4.38, 3.06, 1.26, 0.98, 0.01, 0.18, 0.16, 0.13, 0.11, 0.57, 0.06, 1.33, 0.03, 1.03, 1.92, 1.0, 0.78, 0.58, 0.32, 0.03, 0.28, 1.25, 1.12, 0.0, 0.0, 0.01, 0.0, 0.04, 0.0], "other_optical_frequencies_cm-1": [24, 26, 26, 31, 42, 59, 66, 72, 82, 86, 97, 110, 112, 117, 123, 139, 149, 157, 170, 176, 181, 196, 197, 205, 208, 214, 217, 222, 223, 224, 226, 231, 231, 233, 239, 243, 243, 243, 247, 261, 263, 279, 289, 291, 312, 313, 333, 352, 358], "highest_polar_longitudinal_frequency_cm-1": 385}, "ground_state": {"method": "r²SCAN", "program": "dft", "energy_above_hull_meV_per_atom": 0, "magnetic_order": "none"}, "notes_on_the_results": {"notes": ["Of the 43.4 that the ions add to the mean permittivity, 12.1 comes from the vibration at 45 cm⁻¹ (kinetic energy 58% Pb, 31% S and 12% Sc), 10.5 from that at 35 cm⁻¹ (51% Pb, 27% S and 22% Sc) and 4.38 from that at 48 cm⁻¹ (77% Pb and 14% S). The polar vibrations' mean frequency, weighted by what each adds and taken over inverse squares, is 50 cm⁻¹.", "The lowest optical vibration's kinetic energy is 100% Pb, and the highest one's 52% S and 48% Sc.", "The structure's symmetry forbids piezoelectricity."]}, "run_times": {"this_property": ["r²SCAN DFPT Γ-point phonons, permittivity and Born charges with their ground state (28 atoms, 24 k-points, further k-points of its own for the field's response): 2.1 min on 16 vCPUs (AMD EPYC).", "r²SCAN DFPT Γ-point phonons with their ground state (28 atoms, 108 k-points): 3.2 min on 16 vCPUs (AMD EPYC).", "Together these used 86 vCPU-minutes."]}}